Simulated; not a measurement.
{"formula": "YZrIr", "space_group": "P-62m", "property": "relaxed structure and formation energy", "method": {"name": "r²SCAN", "program": "dft", "known_error": "On alloys and other crystals with few anions or none in our tests, it missed measured formation enthalpies by 0.05 eV per atom and volumes by 1.5% on average. Its competing phases and elements may have used any of our builds. Put on one zero, their energies agreed within 0.13 meV per atom in nine of ten, but about one magnetic run in fifty ended in another state."}, "notes": ["A learned potential took the relaxation's first steps, and DFT finished it. No distortion of lower symmetry was looked for, except any that an order of spins or orbitals brings, so the crystal may be unstable against one.", "The values with spin–orbit coupling rest on a further run, with no atom moved. All the others leave it out.", "The hull is built from a list of measured and predicted phases of these elements, in the same method. Most of those were relaxed by a learned potential and then loosely by DFT, which in a few left the potential's cell as it was.", "In our tests the cohesive energies of 22 transition metals missed by 0.4 eV per atom on average, and a compound carries its elements' errors in proportion.", "The states at the Fermi level are averaged over about 0.1 eV.", "A label such as Ir1 counts that element's sites, in the structure's order.", "The formation energy is relative to hcp Y (ferromagnetic in r²SCAN, unlike the real metal; the moments lower that metal by about 40 meV per Y atom), ω-Zr (lower in r²SCAN than its usual form) and fcc Ir."], "structure": {"cell": {"a": 7.039, "c": 4.655}, "sites": [["Y", "3f", 0.417, 0, 0], ["Zr", "3g", 0.7433, 0, 0.5], ["Ir", "1a", 0, 0, 0], ["Ir", "2d", "1/3", "2/3", 0.5]], "relaxed_in": "r²SCAN", "before_relaxation": {"source": "a calculated one from the Alexandria database", "space_group": "P-62m", "cell": {"a": 7.082, "c": 4.642}, "sites": [["Y", "3f", 0.4162, 0, 0], ["Zr", "3g", 0.7445, 0, 0.5], ["Ir", "1a", 0, 0, 0], ["Ir", "2d", "1/3", "2/3", 0.5]]}}, "values": {"formation_energy_eV_per_atom": -0.757, "energy_above_hull_meV_per_atom": 71, "cohesive_energy_eV_per_atom": 6.4, "band_gap_eV": 0.0, "states_at_fermi_level_per_eV_per_atom": 0.91, "unenhanced_sommerfeld_coefficient_mJ_per_K2_per_mol_of_atoms": 2.14, "density_g_per_cm3": 9.29, "volume_Å3_per_atom": 22.2, "magnetic_order": "none", "formation_energy_with_spin_orbit_eV_per_atom": -0.761, "band_gap_with_spin_orbit_eV": 0.0, "states_at_fermi_level_with_spin_orbit_per_eV_per_atom": 0.84, "dimensions_of_bonding": 3, "is_polar": false, "nearest_neighbours_Å": {"Zr–Ir": 2.66, "Y–Ir": 2.94}, "neighbours": {"Y": "5 Ir (1 at 2.94 and 4 at 3.14 Å), 6 Zr (2 at 3.27 and 4 at 3.46 Å) and 4 Y at 3.66 Å", "Zr": "4 Ir (2 at 2.66 and 2 at 2.95 Å), 2 Zr at 3.13 Å and 6 Y (2 at 3.27 and 4 at 3.46 Å) [distorted cuboctahedron]", "Ir1": "3 Y at 2.94 Å and 6 Zr at 2.95 Å", "Ir2": "3 Zr at 2.66 Å and 6 Y at 3.14 Å"}, "lowest_mixture_of_other_formulas": [{"formula": "YZr3Ir2", "space_group": "Pmc2_1", "share_of_atoms": 0.667, "formation_energy_eV_per_atom": -0.778, "structure_is_from": "Alexandria"}, {"formula": "Y7Ir3", "space_group": "Pnma", "share_of_atoms": 0.185, "formation_energy_eV_per_atom": -0.713, "structure_is_by_analogy": true}, {"formula": "Y5Ir3", "space_group": "P4/ncc", "share_of_atoms": 0.148, "formation_energy_eV_per_atom": -0.832, "structure_is_from": "the Materials Project"}], "energy_above_that_mixture_meV_per_atom": 16}, "notes_on_the_results": {"notes": ["The crystal lies 71 meV per atom above another structure of this formula, one built by analogy with a form of YIrSi, in space group Pnma. That structure has a formation energy of −0.828 eV per atom and 22.4 Å³ per atom, and is listed with 12 atoms in its primitive cell. On its own mesh of k-points, that structure's gap is zero in r²SCAN.", "The relaxed crystal is itself among the listed phases, one from Alexandria.", "No lower state came from starting with parallel or opposed spins."]}, "run_times": {"relaxation_and_ground_state": ["The learned potential PET-MAD, first guess at the structure, which DFT may not use (9 atoms): 9 s on 4 vCPUs (AMD EPYC).", "r²SCAN single point, 15 runs: from 11 s (9 atoms, 200 k-points, light settings) to 72 s (18 atoms, 100 k-points, spin-polarised, light settings) on 4 vCPUs (Intel Xeon), summing to 6.8 min.", "r²SCAN single point, 4 runs (spin-polarised, light settings): from 15 s (9 atoms, 200 k-points) to 45 s (18 atoms, 144 k-points) on 16 vCPUs (Intel Xeon), summing to 2.4 min.", "r²SCAN relaxation (9 atoms, 216 k-points, 6 steps): 28 s on 4 vCPUs (Intel Xeon).", "r²SCAN relaxation (9 atoms, 539 k-points, 4 steps): 15 s on 16 vCPUs (Intel Xeon).", "r²SCAN single point with band energies (9 atoms, 324 k-points, bands at 120 k-points): 17 s on 16 vCPUs (Intel Xeon).", "r²SCAN single point with density of states (9 atoms, 112 k-points, 896-point k-mesh for the density of states): 17 s on 4 vCPUs (Intel Xeon).", "r²SCAN+SOC single point with density of states (9 atoms, 112 k-points, 896-point k-mesh for the density of states): 23 s on 16 vCPUs (Intel Xeon).", "Together these used 84 vCPU-minutes."]}}